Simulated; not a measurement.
{"step": "Al(Me-amd)Cl2* → AlCl2* + Me-amd*", "abbreviations": {"Me-amd": "N,N'-dimethylacetamidinate, C4H9N2"}, "face": "IrAl(110)", "about": "Part of a network of reactions for the thermal atomic layer deposition of IrAl on itself. The slab was cut from the crystal at rev-vdW-DF2's lattice (a = 3.006 Å), and is 6.5 Å thick, with its lowest 50% of atoms held and Al and Ir outermost. In rev-vdW-DF2 it had the lowest surface energy, by only 1 to 3%, of 8 endings of 5 low-index faces that aren't polar, each in its smallest cell, at chemical potentials midway between those of the film's equilibria with its two neighbouring solids. In rev-vdW-DF2's tests of this slab with Cl, CO and an adatom, a finer k-mesh than the energies' moved an energy of adsorption by up to 0.04 eV (2.2%), a wider cell (where the site was the same) by 0.02 eV (1.0%), and more held layers by 0.08 eV (4.1%), where the percentages are of those energies' mean size.", "method": "Plane-wave PAW DFT in our DFT code. rev-vdW-DF2 made the structures and vibrations, from starts that learned potentials proposed, and r²SCAN+rVV10, optB88-vdW and RPBE are single points on those structures. optB88-vdW is close kin to rev-vdW-DF2, so their agreement shows little, and RPBE has no dispersion, so it binds large fragments too weakly. A star marks what is adsorbed. Each fragment is alone in its cell on a clean face, where a film that grows is crowded and rough. Energies are electronic, with no zero-point energy unless they say so. The slab is Al32Ir32, with its lowest 32 atoms held, in a cell of 1.02 nm² by 25 Å, with a dipole correction. Its k-mesh is 2×2 shifted for structures and 3×3 for energies, which are extrapolated from a Gaussian smearing of 0.2 eV. Each energy had a search for lower electronic states. rev-vdW-DF2's also tested for a magnet, and the other methods have spin only where it found one. Wavenumbers are with the slab held still, so by the reduced mass the stretch of a bond to one of its atoms is too low, by up to about half where that atom is much the lighter. Reactants and products are each at their lowest found, and apart, from runs that aren't among those timed here. Free molecules and solids were relaxed in rev-vdW-DF2 too, in cells and meshes of their own, and each method has one cutoff for them and the slab. Atoms count as bonded within 1.22 times the sum of their covalent radii plus 0.1 Å, and hollows of different stacking aren't told apart.", "search": "The learned potential PET-MAD began 32 scans, and refined the lowest, which it also tried at 24 other places. Another learned potential climbed from 32 copies of the lowest tops. DFT tried 4 of the lowest paths, and a lower one may exist. Moves between sites and conformers are taken to be faster than the step. One calculator jumped between all these structures, which is the likely cause of any warning on its trajectory's energy.", "known_errors": ["Against 15 barriers of small molecules on Ru, Rh, Ir and NiAl, derived from measurements (three are those of functionals that match molecular beams, one of them RPBE), the mean absolute error was 0.41 eV (46% of the mean size) in rev-vdW-DF2, 0.50 (55%) in r²SCAN+rVV10, 0.35 (39%) in optB88-vdW and 0.16 (18%) in RPBE. On average rev-vdW-DF2 put the 7 from the gas 0.56 eV (77%) too low, the 5 splittings on the surface 0.29 eV (31%) too low and the 3 recombinations 0.28 eV (22%) too high. In rev-vdW-DF2, 29 differences between them of over 0.2 eV (0.87 on average) were 58% off, and 86% had the right sign. So rev-vdW-DF2 missed our pass mark (0.2 eV and 25%, with differences under 50% off and 85% right in sign). RPBE met it. Trends between faces are barely tested. No measured case had a halogen, a precursor or a large ligand, or was on Mo or a silicide.", "In all 26 whole reactions that were checked against tabulated enthalpies (of metal halides, carbonyls and RuO₄), all four methods put the way from the gaseous precursor to the film too far uphill, by a mean 1.6 to 1.9 eV a molecule (47% to 57% of the mean size). Their spread doesn't show this error, and how it's shared among the steps is unknown.", "A random 162 steps were searched again on PET-MAD alone, about three times as hard and from another seed. In rev-vdW-DF2 its top was over 0.1 eV lower (about 14% of a typical barrier) in 24, and that much higher in 11. Only 10 of the lower ones were converged saddles that lead to the products, and those were at most 0.5 eV lower.", "As a test of the program alone, VASP made r²SCAN+rVV10 single points on the same structures for 1099 steps of smaller fragments without spin. Its barriers differed from our DFT code's by a mean 0.004 eV (0.6% of their mean size), and by at most 0.03."], "outcome": "The top is a saddle that was converged on DFT's forces, with a negative curvature along its mode. DFT relaxations from its two sides gave the structures before and after it. Those could stop at 0.05 eV/Å, so either may be a shelf and no true minimum.", "top_above_the_reactants_eV": {"rev-vdW-DF2": 0.16, "r²SCAN+rVV10": 0.19, "optB88-vdW": 0.15, "RPBE": 0.03, "range": "0.16 eV, 121% of their mean size (0.04 eV without RPBE)"}, "top_above_the_free_molecule_eV": {"rev-vdW-DF2": -1.96, "r²SCAN+rVV10": -2.18, "optB88-vdW": -2.0, "RPBE": -0.18, "range": "2.00 eV, 127% of their mean size (0.22 eV without RPBE)", "signs": "agree"}, "reaction_energy_eV": {"rev-vdW-DF2": 0.13, "r²SCAN+rVV10": 0.09, "optB88-vdW": 0.26, "RPBE": -0.13, "range": "0.39 eV, 256% of their mean size (0.17 eV without RPBE)", "signs": "differ, but only by RPBE's"}, "rates": {"about": "By transition-state theory, at kT/h over the highest in free energy of the top and the two sides, with no tunnelling, diffusion or count of equivalent paths. Where two fragments meet, a constant is per site, and is to be multiplied by both coverages. The adsorbate's atoms vibrate harmonically on a rigid slab, with imaginary modes and those under 50 cm⁻¹ raised to that, which understates the entropy of what is loosely bound.", "°C": [200, 300, 400], "forward": {"rev-vdW-DF2_zero_point_change_to_the_top_eV": -0.03, "rev-vdW-DF2_prefactor_over_the_top_at_300_°C_per_s": "1.2e+13", "log10_rate_constant_per_s": {"rev-vdW-DF2": [11.7, 11.9, 12.1], "r²SCAN+rVV10": [11.3, 11.7, 11.9], "optB88-vdW": [11.4, 11.9, 12.2], "RPBE": [13.0, 13.0, 13.1], "range": [1.7, 1.3, 1.2], "range_without_RPBE": [0.4, 0.2, 0.3]}}, "backward": {"rev-vdW-DF2_zero_point_change_to_the_top_eV": -0.01, "rev-vdW-DF2_prefactor_over_the_top_at_300_°C_per_s": "1.3e+12", "log10_rate_constant_per_s": {"rev-vdW-DF2": [11.9, 12.0, 12.0], "r²SCAN+rVV10": [11.2, 11.4, 11.5], "optB88-vdW": [13.0, 13.1, 13.0], "RPBE": [10.5, 10.8, 11.0], "range": [2.5, 2.3, 2.0], "range_without_RPBE": [1.8, 1.7, 1.5]}}, "from_the_gas": {"about": "Of an ideal gas that is trapped at every collision, and then either leaves or takes this step, on 15 sites a nm².", "collisions_per_site_and_s_at_10_Pa": [6000.0, 5400.0, 5000.0], "log10_chance_per_collision": {"rev-vdW-DF2": [0.0, 0.0, 0.0], "r²SCAN+rVV10": [0.0, 0.0, 0.0], "optB88-vdW": [0.0, 0.0, 0.0], "RPBE": [-6.3, -6.5, -6.6], "range": [6.3, 6.5, 6.6], "range_without_RPBE": [0.0, 0.0, 0.0]}}}, "in_rev-vdW-DF2": {"apart": {"Al(Me-amd)Cl2*": "Al to 2 Al and 1 Ir; N to 1 Al; N to 1 Ir; Cl to 1 Al", "AlCl2*": "Al to 2 Al and 2 Ir; Cl to 1 Al", "Me-amd*": "N to 1 Ir (×2)"}, "along_the_path": {"before": {"eV_against_the_top_on_the_structures_mesh": -0.16, "parting_Al1–N6_Å": 2.1, "bonded": "Al to 2 Al and 1 Ir; N to 1 Al; N to 1 Ir; Cl to 1 Al"}, "top": {"eV_against_the_top_on_the_structures_mesh": 0.0, "parting_Al1–N6_Å": 3.23, "bonded": "Al to 1 Al and 1 Ir; N to 1 Al; N to 1 Ir"}, "after": {"eV_against_the_top_on_the_structures_mesh": -0.41, "parting_Al1–N6_Å": 4.91, "bonded": "Al to 2 Al and 2 Ir; N to 1 Al and 1 Ir; N to 1 Ir"}}, "at_the_top": {"bonds_to_the_slab_Å": {"Al1–Ir(s)": [2.38], "Al1–Al(s)": [3.17], "N6–Al(s)": [1.94], "N12–Ir(s)": [2.11]}, "own_bonds_Å": {"C2–N6": 1.47, "N6–C7": 1.34, "C7–C8": 1.51, "C7–N12": 1.33, "N12–C13": 1.46, "Al1–Cl17": 2.14, "Al1–Cl18": 2.17}, "bader_charge_e": -0.07, "bader_charges_e": {"Al1": 2.12, "C2": 0.31, "N6": -1.35, "C7": 1.02, "C8": 0.02, "N12": -1.07, "C13": 0.31, "Cl17": -0.82, "Cl18": -0.82}, "work_function_eV": {"clean": 5.22, "with_it": 4.68}, "d_band_centre_of_the_bonded_atoms_when_clean_eV": -1.69, "largest_move_of_a_slab_atom_Å": 0.26, "wavenumbers_cm-1": "15i 30 52 82 91 97 110 114 120 137 149 182 212 232 244 258 262 320 373 462 463 496 530 561 632 819 962 1006 1025 1081 1088 1102 1125 1151 1346 1367 1372 1408 1414 1422 1429 1439 1450 1469 1492 2869 2890 2912 2946 2957 2985 3026 3032 3066", "structure_Å": "Al1 0.00 0.00 2.13; C2 3.16 1.60 2.96; H3 2.68 2.39 2.36; H4 4.17 1.96 3.23; H5 2.57 1.48 3.88; N6 3.20 0.38 2.16; C7 3.57 -0.78 2.74; C8 3.90 -0.79 4.21; H9 2.98 -0.88 4.81; H10 4.57 -1.61 4.47; H11 4.39 0.15 4.49; N12 3.65 -1.89 2.01; C13 3.68 -3.18 2.71; H14 3.40 -3.09 3.77; H15 4.68 -3.65 2.64; H16 2.95 -3.85 2.23; Cl17 -0.58 1.39 3.65; Cl18 0.45 -1.89 3.09; Al(s) 1.09 -2.01 -0.07; Ir(s) 0.23 0.45 -0.19; Al(s) 2.82 0.49 0.26; Ir(s) 3.71 -1.98 -0.10"}}, "notes": ["No barrier was sought between the gas and its adsorbed state.", "In optB88-vdW the top lies below the reactants or the products, so the barrier is only the rise to the higher of those."], "notes_on_the_results": {"doubts": ["The minimum just after the top lies 0.37 eV below the products apart, so the way back from there is that much higher."]}, "run_times": ["a search for a fragment's poses with the learned potential PET-MAD (82 atoms): 1,029 s on 16 vCPUs (Intel Xeon).", "a search for a step's saddles with the learned potential PET-MAD (82 atoms): 776 s on 16 vCPUs (AMD EPYC).", "rev-vdW-DF2 search for a saddle and its ends in our DFT code, with the learned potential PET-MAD choosing the steps, 2 runs (82 atoms): 320 to 661 s each on 16 vCPUs (AMD EPYC).", "rev-vdW-DF2 relaxation of a slab in our DFT code (64 atoms): 18 s on 16 vCPUs (AMD EPYC).", "rev-vdW-DF2 single point on a slab in our DFT code, with a search for lower electronic states, 3 runs (64 to 82 atoms): 13 to 205 s each on 16 vCPUs (AMD EPYC).", "r²SCAN+rVV10 single point on a slab in our DFT code, with a search for lower electronic states, 2 runs (64 to 82 atoms): 79 to 103 s each on 16 vCPUs (AMD EPYC).", "optB88-vdW single point on a slab in our DFT code, with a search for lower electronic states, 2 runs (64 to 82 atoms): 30 to 38 s each on 16 vCPUs (AMD EPYC).", "RPBE single point on a slab in our DFT code, with a search for lower electronic states, 2 runs (64 to 82 atoms): 19 to 41 s each on 16 vCPUs (AMD EPYC, Intel Xeon).", "searches for saddles and their ends with a learned potential, and not DFT (82 atoms): 21 s on one shared H100.", "rev-vdW-DF2 force constants of an adsorbate by finite differences in our DFT code, 3 runs (82 atoms): 415 to 593 s each on 16 vCPUs (AMD EPYC)."]}